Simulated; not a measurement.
{"formula": "Ba2Eu2BiAsO", "space_group": "I4mm", "property": "plasma frequency and Fermi velocity", "method": {"name": "r²SCAN+rVV10", "program": "The DFT code and BoltzTraP2 26.3.1", "known_error": "In our tests on 28 metals, its plasma frequencies missed the measured ones by 13% in the median and were mostly too high, most of all in the magnets Fe and FeSn, at 1.7 and 2.6 times the measured."}, "notes": ["BoltzTraP2 interpolated the bands from 244 irreducible k-points. The sums over the Fermi surface are at 300 K, without spin–orbit coupling. The plasma frequency is Drude's, unscreened. All electrons are taken to have one mean free path λ, which isn't calculated. Correlations that make electrons heavier are left out.", "These are the figures of the magnetic order that is given, and can change much with that order.", "The remaining notes are on the crystal's structure and ground state.", "r²SCAN can make the volume of a compound of divalent Eu 5% too small."], "caution": "Some of these results are doubtful; see the notes after them.", "values": {"plasma_frequency_eV": 0.57, "rms_fermi_velocity_1e5_m_per_s": 2.15, "resistivity_times_mean_free_path_1e-16_ohm_m2": 431, "lowest_plasma_frequency_eV": 0.41, "highest_plasma_frequency_eV": 0.63, "resistivity_times_mean_free_path_along_best_axis_1e-16_ohm_m2": 403, "resistivity_times_mean_free_path_along_worst_axis_1e-16_ohm_m2": 502, "spin_polarisation_of_current_percent": -57}, "structure": {"cell": {"a": 4.92, "c": 17.592}, "sites": [["Ba", "2a", 0, 0, 0], ["Ba", "2a", 0, 0, 0.3428], ["Eu", "4b", 0, 0.5, 0.1594], ["Bi", "2a", 0, 0, 0.7957], ["As", "2a", 0, 0, 0.54], ["O", "2a", 0, 0, 0.1553]], "relaxed_in": "r²SCAN+rVV10", "starting_structure": "a calculated one from the Open Quantum Materials Database"}, "ground_state": {"method": "r²SCAN+rVV10", "program": "dft", "energy_above_hull_meV_per_atom": 9, "magnetic_order": "ferromagnetic", "kind_of_order_is_decided_in_this_method": false}, "notes_on_the_results": {"notes": ["The plasma frequency is 0.63 eV in the ab plane and 0.41 along c, with a root mean square of 0.57.", "The resistivity times λ is 403 × 10⁻¹⁶ Ω m² in the ab plane and 502 along c, with a harmonic mean of 431.", "The mean plasma frequency is 0.26 eV for the majority spin and 0.51 eV for the minority spin, which add in squares. In these sums the two spins have 0.06 and 0.02 states per eV and atom, with root-mean-square velocities of 1.11 and 4.21 × 10⁵ m/s. With one relaxation time, the current's spin polarisation is 57%, in favour of the minority spin.", "r²SCAN+rVV10 puts europium's filled 4f states too high, so the real crystal may be a semiconductor, with no Fermi surface.", "In this method it has few carriers, whose number rests on a slight overlap of the bands, so these figures are only rough.", "The remaining notes are on the crystal's structure and ground state.", "The magnetic order is undecided, since the lowest states are too close to rank with confidence.", "r²SCAN puts europium's filled 4f states too high, which often closes a gap, and then makes its magnetic order unreliable. In that functional the crystal's electrons nearly fill whole bands, so the real one may well be a semiconductor.", "Spin–orbit coupling takes the ground state's density of states at the Fermi level from 0.11 to 0.76 per eV per atom. So large a change may come from a sharp peak, and is then unreliable.", "r²SCAN+rVV10 can choose the wrong magnetic order in a metal."]}, "run_times": {"this_property": ["r²SCAN+rVV10 single point with band energies, 5 runs (7 atoms, 392 k-points, spin-polarised): from 26 s (bands at 46 k-points) to 94 s (bands at 320 k-points) on 16 vCPUs (Intel Xeon), summing to 4.9 min.", "BoltzTraP2, band interpolation and Boltzmann transport, 3 runs (7 atoms, 18 bands): from 6 s (46 irreducible k-points) to 7 s (244 irreducible k-points) on 4 vCPUs (Intel Xeon), summing to 19 s.", "Together these used 79 vCPU-minutes."]}}